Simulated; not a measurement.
{"material": "amorphous Si₄₉B₃₆Ti₁₅ oxide", "family": "silicate glasses and oxynitrides", "design": {"base": "Si", "second": "B", "second_percent": 36, "third": "Ti", "third_percent": 15, "fourth": null, "fourth_percent": 0, "nitrogen": 0}, "nominal_atomic_percent": {"B": 12.77, "O": 64.54, "Si": 17.38, "Ti": 5.32}, "method": "One cell of this glass, which learned potentials quenched from the melt and DFT then relaxed. One cell's values scatter about the glass's. Springs kept the hot anions from pairing. So fast a quench leaves more disorder than a real glass has, and the composition may really crystallise or unmix. VASP then calculated the cells in r²SCAN+rVV10 at one k-point, without spin. A cell counts as relaxed if no force is over 0.15 eV/Å. A learned potential proposes how the ions follow a strain or a field, and directions in which it slides are pinned. That can leave one cell's modulus a fifth too high. The moduli are Voigt's averages, an upper bound. Neighbours are counted within 1.32 times the cation's usual distance to its three nearest anions, and their means are over the cations. The mean bond length averages each kind of bond's median. The formation energy is from the elements' crystals and molecules, whose runs had their own cutoff and k-meshes, with no correction. The electrons' responses are plain r²SCAN's. The spectrum is of independent electrons on a finer mesh, with the empty bands raised by HSE06's shift. Tauc's line is fitted where α is 30,000 to 200,000 per cm, and no gap is given where it ends well below the cells' lowest transitions. The index is at 633 nm, from ε∞ in a finite field, with that spectrum's dispersion.", "check_against_measurements": {"summary": "Against measurements on dense films and bulk glasses of oxides and oxynitrides, this method's mean error, and its root-mean-square error in a change, were: density 1% low and 5% (45 cases); Young's modulus 18% low and 21% (29 cases); index 1% high and 3% (34 cases); dielectric constant κ 3% low and 37% (76 cases); Tauc gap 13% low and 23% (31 cases, and 1 with no value). Over amorphous materials of all sorts, they were 1% high and 2% for 50 bond lengths, and 1% high and 13% for 53 coordination numbers. No formation energy or thermal conductivity was compared.", "properties": {"density": {"bar": "met", "least_change_taken_as_resolved": "12%"}, "Young's modulus": {"bar": "missed, with an error in a change of 21% (23% among films), against a bar of 11% and 64% for predicting no change", "least_change_taken_as_resolved": "26%"}, "refractive index": {"bar": "missed, with an error in a change of 4.1% among films, against a bar of 3.5% and 19% for predicting no change", "least_change_taken_as_resolved": "7%"}, "dielectric constant κ": {"bar": "missed, with an error in a change of 37% (45% among films), against a bar of 15% and 90% for predicting no change", "least_change_taken_as_resolved": "57%"}, "Tauc gap": {"bar": "missed, with an error in a change of 23%, against a bar of 9% and 39% for predicting no change", "least_change_taken_as_resolved": "26%"}, "mean bond length": {"bar": "missed, with an error in a change of 2.7% among films, against a bar of 2% and 22% for predicting no change", "least_change_taken_as_resolved": "4%"}, "mean coordination number": {"bar": "missed, with an error in a change of 13% (15% among films), against a bar of 10% and 69% for predicting no change", "least_change_taken_as_resolved": "17%"}}}, "atoms_in_the_cell": {"B": 12, "O": 62, "Si": 17, "Ti": 5}, "density_g_per_cm3": 2.066, "youngs_modulus_gpa": 31.28, "mean_coordination": 3.647, "mean_bond_length_angstrom": 1.576, "formation_energy_ev_per_atom": -2.866, "static_dielectric_constant": 3.921, "refractive_index": 1.509, "bulk_modulus_gpa": 21.234, "shear_modulus_gpa": 12.467, "electronic_dielectric_constant": 2.238, "hse06_gap_between_levels_at_gamma_ev": 5.624, "failures": [], "structure_from_the_learned_potential": {"cubic_cell_side_angstrom": 11.322, "positions_angstrom": {"B": [[3.801, 10.362, 2.316], [4.989, 1.308, 5.8], [8.86, 3.876, 7.269], [9.143, 9.399, 9.575], [4.992, 8.186, 10.834], [5.018, 4.273, 0.774], [10.25, 3.795, 1.504], [2.564, 4.318, 0.298], [3.679, 5.43, 4.618], [10.074, 9.329, 4.056], [10.678, 7.675, 3.56], [2.56, 5.332, 2.572]], "O": [[5.659, 1.239, 4.623], [6.697, 10.071, 6.637], [10.712, 8.893, 2.889], [10.799, 6.871, 7.229], [10.538, 3.356, 9.885], [1.642, 4.141, 10.636], [3.98, 0.421, 6.015], [6.81, 0.989, 2.342], [1.602, 11.17, 5.228], [4.779, 10.753, 1.433], [10.735, 4.803, 0.706], [6.81, 3.355, 3.54], [4.97, 4.96, 4.666], [7.44, 8.383, 1.666], [8.157, 2.342, 10.56], [7.173, 10.624, 0.373], [4.864, 8.006, 3.642], [6.308, 8.362, 10.595], [0.462, 0.25, 7.6], [5.31, 2.249, 6.741], [1.315, 5.047, 7.54], [3.317, 6.566, 5.283], [11.278, 5.894, 9.649], [10.765, 1.245, 5.34], [6.045, 3.04, 9.16], [10.364, 0.788, 10.273], [4.904, 4.58, 2.096], [4.094, 8.558, 9.878], [5.415, 7.847, 6.208], [8.878, 8.823, 10.781], [10.107, 8.112, 4.798], [9.936, 4.033, 2.803], [2.782, 4.8, 3.804], [6.863, 0.784, 8.239], [8.568, 5.181, 7.514], [1.678, 7.541, 8.509], [3.626, 11.034, 3.485], [3.292, 9.214, 5.41], [2.975, 9.314, 2.021], [7.866, 2.944, 7.198], [10.052, 2.528, 1.005], [1.641, 10.303, 9.871], [6.874, 5.957, 3.152], [4.575, 7.651, 0.724], [9.547, 10.505, 4.322], [7.998, 7.804, 6.921], [6.252, 3.966, 0.268], [2.73, 6.684, 2.387], [8.123, 9.961, 8.871], [5.754, 1.441, 11.299], [9.201, 5.557, 4.905], [8.933, 0.067, 6.745], [10.159, 3.496, 7.043], [3.902, 4.247, 11.297], [0.257, 4.461, 4.814], [7.332, 8.552, 4.532], [10.425, 9.474, 9.123], [8.281, 1.432, 4.508], [2.0, 7.794, 0.106], [1.538, 2.315, 6.389], [10.978, 6.442, 3.173], [2.122, 4.519, 1.574]], "Si": [[7.453, 9.043, 0.194], [5.921, 4.672, 3.373], [6.904, 1.76, 3.75], [0.067, 4.572, 10.551], [3.145, 10.772, 5.011], [7.684, 10.878, 7.632], [3.055, 7.851, 1.336], [0.627, 6.347, 8.234], [9.76, 2.208, 10.748], [4.199, 7.913, 5.146], [6.856, 8.561, 6.096], [10.395, 5.094, 3.924], [9.352, 0.501, 5.244], [6.516, 2.306, 7.808], [6.576, 2.683, 10.644], [6.11, 0.297, 1.063], [0.801, 0.894, 6.158]], "Ti": [[2.285, 8.598, 9.835], [0.085, 10.983, 9.247], [0.517, 3.817, 6.468], [6.597, 7.735, 3.112], [9.208, 6.538, 6.472]]}}, "structure_relaxed_by_dft": {"cubic_cell_side_angstrom": 11.39, "positions_angstrom": {"B": [[3.825, 10.456, 2.349], [5.064, 1.324, 5.823], [8.927, 3.898, 7.316], [9.153, 9.492, 9.591], [4.962, 8.302, 10.9], [5.032, 4.225, 0.798], [10.295, 3.809, 1.528], [2.558, 4.321, 0.331], [3.702, 5.511, 4.635], [10.17, 9.349, 4.12], [10.793, 7.689, 3.632], [2.567, 5.407, 2.595]], "O": [[5.809, 1.157, 4.697], [6.789, 10.123, 6.593], [10.838, 8.91, 2.963], [10.863, 6.895, 7.289], [10.583, 3.361, 9.975], [1.624, 4.148, 10.742], [4.021, 0.473, 6.027], [6.809, 1.059, 2.328], [1.64, 11.24, 5.3], [4.814, 10.829, 1.467], [10.789, 4.812, 0.723], [6.819, 3.36, 3.629], [4.989, 5.025, 4.676], [7.485, 8.365, 1.628], [8.189, 2.321, 10.597], [7.236, 10.674, 0.461], [4.932, 8.055, 3.632], [6.281, 8.495, 10.659], [0.433, 0.245, 7.644], [5.365, 2.31, 6.728], [1.305, 5.068, 7.61], [3.357, 6.666, 5.286], [11.331, 5.898, 9.72], [10.852, 1.225, 5.348], [6.085, 3.026, 9.199], [10.414, 0.791, 10.351], [4.953, 4.58, 2.115], [4.042, 8.682, 9.963], [5.487, 7.908, 6.195], [8.868, 8.898, 10.787], [10.196, 8.126, 4.865], [10.029, 4.051, 2.842], [2.79, 4.879, 3.832], [6.869, 0.793, 8.194], [8.654, 5.215, 7.55], [1.652, 7.574, 8.617], [3.63, 11.161, 3.5], [3.391, 9.321, 5.4], [3.006, 9.396, 2.071], [7.915, 2.982, 7.242], [10.044, 2.552, 1.018], [1.587, 10.386, 9.953], [6.926, 5.964, 3.173], [4.561, 7.737, 0.715], [9.633, 10.519, 4.387], [8.063, 7.844, 6.937], [6.258, 3.894, 0.279], [2.764, 6.754, 2.398], [8.154, 10.077, 8.873], [5.793, 1.379, 11.311], [9.291, 5.575, 4.945], [8.97, 0.124, 6.742], [10.229, 3.498, 7.103], [3.897, 4.184, 0.021], [0.277, 4.453, 4.875], [7.422, 8.554, 4.513], [10.449, 9.562, 9.154], [8.398, 1.418, 4.431], [1.968, 7.916, 0.149], [1.529, 2.313, 6.46], [11.1, 6.455, 3.253], [2.129, 4.594, 1.597]], "Si": [[7.471, 9.098, 0.189], [5.955, 4.691, 3.405], [6.973, 1.761, 3.766], [0.048, 4.58, 10.634], [3.187, 10.881, 5.035], [7.722, 10.965, 7.612], [3.056, 7.941, 1.36], [0.614, 6.37, 8.309], [9.791, 2.211, 10.824], [4.265, 7.997, 5.138], [6.942, 8.601, 6.08], [10.492, 5.097, 3.978], [9.43, 0.495, 5.236], [6.554, 2.337, 7.82], [6.601, 2.645, 10.684], [6.142, 0.295, 1.072], [0.801, 0.891, 6.207]], "Ti": [[2.234, 8.679, 9.925], [0.05, 11.058, 9.303], [0.521, 3.825, 6.54], [6.655, 7.744, 3.1], [9.28, 6.568, 6.508]]}}, "run_times": ["melt and quench on the learned potential PET-MAD-S 1.6 (with VASP's single points, to correct its pressure), 6 runs (96 to 101 atoms): 5,285 to 8,121 s each on 4 vCPUs (AMD EPYC).", "r²SCAN+rVV10 relaxation in VASP, 6 runs (96 to 101 atoms): 297 to 1,071 s each on 16 vCPUs (AMD EPYC, Intel Xeon).", "r²SCAN response to a field in VASP, 4 runs (96 to 101 atoms): 1,435 to 1,966 s each on 16 vCPUs (AMD EPYC).", "r²SCAN response to a field in VASP (again, by damped steps, as the Born charges had missed their sum rule), 3 runs (96 to 99 atoms): 1,664 to 2,841 s each on 16 vCPUs (AMD EPYC, Intel Xeon).", "r²SCAN+rVV10 force constants in VASP, 4 runs (96 to 101 atoms): 453 to 1,865 s each on 16 vCPUs (AMD EPYC, Intel Xeon).", "r²SCAN+rVV10 elastic constants in VASP, 6 runs (96 to 101 atoms): 713 to 1,434 s each on 16 vCPUs (AMD EPYC, Intel Xeon).", "HSE06 levels in VASP, 4 runs (96 to 101 atoms): 152 to 199 s each on 16 vCPUs (AMD EPYC, Intel Xeon).", "r²SCAN optical spectrum in VASP, 4 runs (96 to 101 atoms): 482 to 641 s each on 16 vCPUs (AMD EPYC)."]}